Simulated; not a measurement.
{"formula": "Cr5RhIr6", "space_group": "Immm", "property": "magnetic ground state among collinear orders", "method": {"name": "r²SCAN", "program": "dft", "known_error": "On metals of V to Ni other than oxides and halides in our tests, it told rightly whether a magnet has a net moment or is an antiferromagnet in 82 of 96, made strong magnets' net moments 14% too large on average, and gave moments to 13 of 22 that have no magnetic order. Its competing phases and elements may have used any of our builds. Put on one zero, their energies agreed within 0.13 meV per atom in nine of ten, but about one magnetic run in fifty ended in another state."}, "notes": ["The moments are spins alone, and a site's is that within a sphere whose radius is about 0.4 of its atom's shortest bond.", "A label such as Cr1 counts that element's sites, in the structure's order.", "The values with spin–orbit coupling rest on a further run, with no atom moved and the spins started along c. All the others leave it out.", "r²SCAN puts the magnetic metals Cr, Fe and Co too low in energy beside many of their compounds, so one that has been made can seem unstable, most of all where that element is among its competing phases.", "Plain r²SCAN's moments in the antiferromagnetic metals that we tested were about right where the measured ones are large, but 1 to 2 μB too high where those are about 2 μB or less. Plain r²SCAN also gives moments, small or large, to many metals that have no magnetic order.", "r²SCAN's large moments on Cr made several metals' volumes over 5% too large in our tests."], "caution": "Some of these results are doubtful; see the notes after them.", "structure": {"cell": {"a": 3.815, "b": 7.501, "c": 11.449}, "sites": [["Cr", "2a", 0, 0, 0], ["Cr", "4i", 0, 0, 0.3354], ["Cr", "4j", 0.5, 0, 0.1642], ["Rh", "2d", 0.5, 0, 0.5], ["Ir", "4h", 0, 0.252, 0.5], ["Ir", "8l", 0, 0.2497, 0.1666]], "relaxed_in": "r²SCAN", "starting_structure": "a calculated one from the Alexandria database"}, "values": {"magnetic_order": "antiferromagnetic", "kind_of_order_is_decided_in_this_method": true, "net_moment_μB_per_formula_unit": 0.0, "site_moments_μB": {"Cr1": [2.63, -2.63], "Cr2": [2.58, -2.58], "Cr3": [2.6, -2.6], "Rh": [0.47, -0.47], "Ir1": [0.15, -0.15], "Ir2": [0.08, -0.08]}, "with_spin_orbit": {"sizes_of_spin_moments_μB": {"Cr": 2.6, "Rh": 0.45}}, "without_it_on_the_same_k_points": {"sizes_of_spin_moments_μB": {"Cr": 2.6, "Rh": 0.46}}, "list_of_orders": [{"order": "the ground state's order (spins opposed in all of the Cr1–Cr3 pairs at 2.69 Å, all of the Cr2–Cr3 pairs at 2.77 Å and none at 3.70 Å)", "energy_meV_per_magnetic_atom": -107}, {"order": "spins opposed in all of the Cr1–Cr3 pairs at 2.69 Å, all of the Cr2–Cr3 pairs at 2.77 Å and half at 3.70 Å", "energy_meV_per_magnetic_atom": -14.4}, {"order": "spins opposed in half of the Cr1–Cr3 pairs at 2.69 Å, half of the Cr2–Cr3 pairs at 2.77 Å and all at 3.70 Å", "energy_meV_per_magnetic_atom": -12.2}, {"order": "spins opposed in all of the Cr1–Cr3 pairs at 2.69 Å, none of the Cr2–Cr3 pairs at 2.77 Å and none at 3.70 Å", "energy_meV_per_magnetic_atom": 0}]}, "ground_state": {"method": "r²SCAN", "program": "dft", "energy_above_hull_meV_per_atom": 3}, "notes_on_the_results": {"notes": ["By their coarse meshes of k-points, the list's energies can be several meV off.", "Spins are opposed in all of the Cr1–Cr3 pairs at 2.68 Å and in all of the Cr2–Cr3 pairs at 2.74 Å. The spins form alternating (100) layers, 1.9 Å apart.", "This is the lowest state found from 28 collinear starts. The list's distances and energies, per Cr, are from rougher runs with fewer k-points, on the structure relaxed from parallel spins. With the two compared states relaxed and with the full k-points, this state lies 112 meV per Cr below the state that parallel spins led to. Some spins of a parallel start turned over by themselves, so there is no relaxed parallel state to compare with. The list leaves out further states, from +0.5 up."]}}